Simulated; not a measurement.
{"formula": "K3TmV2O8", "space_group": "P-3m1", "property": "lattice thermal conductivity", "of": {"temperature_K": 300}, "method": {"name": "harmonic phonons by finite displacements in r²SCAN", "program": "Our DFT code for the forces and phonopy 4.13 for the interpolation, with our own scripts for the force constants and sums", "known_error": "In our tests of r²SCAN, 11 of 136 crystals with a measured structure had an imaginary mode, and in 7 crystals whose lowest mode was at 20i to 73i cm⁻¹, VASP's lay within 9 cm⁻¹ of it."}, "notes": ["Our tests of these vibrations against measurement had no crystal with a partly filled 4f shell in the core.", "The remaining notes are on the crystal's structure and ground state.", "Tm is calculated as trivalent, with its 4f electrons held in the core, so their moment and levels are left out. Its PAW file is pslibrary's, regenerated with an added f projector that was set by agreement with VASP.", "Tm's empty 4f level may really lie below the conduction band, and narrow the gap.", "The gap in r²SCAN is usually too narrow, unless a real 4f level lies inside it."], "caution": "Some of these results are doubtful; see the notes after them.", "values": {"conductivity_W_per_m_K": null}, "structure": {"cell": {"a": 5.872, "c": 7.491}, "sites": [["K", "1a", 0, 0, 0], ["K", "2d", "1/3", "2/3", 0.3179], ["Tm", "1b", 0, 0, 0.5], ["V", "2d", "1/3", "2/3", 0.7579], ["O", "2d", "1/3", "2/3", 0.9774], ["O", "6i", 0.1738, 0.8262, 0.6758]], "relaxed_in": "r²SCAN", "starting_structure": "a measured one from the Crystallography Open Database"}, "ground_state": {"method": "r²SCAN", "program": "our DFT code", "energy_above_hull_meV_per_atom": 0, "magnetic_order_without_4f_moments": "none"}, "notes_on_the_results": {"notes": ["No conductivity was calculated, since the Boltzmann equation needs every phonon to be real.", "There are imaginary modes at 1 of the 4 wavevectors that were calculated. The lowest calculated mode is 48i cm⁻¹ at A. It has 64% of its kinetic energy on O and 32% on K. K moves furthest. So the crystal would distort at 0 K, unless zero-point motion prevents it. Heat can make such a structure stable, which harmonic phonons can't show."]}, "run_times": {"this_property": ["Our DFT code, r²SCAN single point, 15 runs (14 atoms, 4×4×4 k-mesh): 11 to 26 s each on 4 vCPUs (AMD EPYC), summing to 5.0 min.", "Our DFT code, r²SCAN single point, 34 runs (28 atoms, 32 k-points): 11 to 22 s each on 16 vCPUs (AMD EPYC), summing to 8.3 min.", "Our DFT code, r²SCAN DFPT permittivity and Born charges with their ground state (14 atoms, 48 k-points): 30 s on 16 vCPUs (AMD EPYC).", "phonopy, phonon spectrum and thermal properties from given force constants (14 atoms): 4 s on 4 vCPUs (AMD EPYC).", "phonopy, phonon density of states from given force constants (14 atoms): 2 s on 4 vCPUs (AMD EPYC).", "Together these used 2.7 vCPU-hours."]}}